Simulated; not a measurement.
{"series": "2 F at the O vacancy of amorphous SiO₂ in a stack of SiO₂ on Si(001) (model 2), by its depth at interface 1, Si(001) under SiO₂", "what_changes": "its depth, and with it the local bonds and strain, which differ from site to site", "about": "These values are gathered from the members' own records, and the series may have further members that aren't given here. A pair of members is compared in the methods that have both. The methods disagree on it if two put it in opposite orders, each by more than any stated margin, and it's otherwise too close to tell if one is within that margin. Signs are counted likewise. A percentage is null where the mean size is within the margin. Agreement between methods doesn't show that they're right.", "quantities": [{"quantity": "the binding energy against the free atoms or radicals, in eV, with the Fermi level at mid-gap in Si", "methods_and_checks": ["Plane-wave PAW DFT, with waves that fade out about a cutoff of 510 eV and end at 561, the one k-point (¼, ¼, ¼) and 0.01 eV of Gaussian smearing. The meta-GGA r²SCAN and the screened hybrid HSE06 each relaxed all the atoms, at a fixed lattice. The learned potential PET-MAD proposed the forms. Each defect is in its lowest held charge, and a group such as OH is whole unless a note says otherwise. A layer's band edges are calculated apart, in the same functional on a k-mesh, and lined up by the potential at its inner atoms. They are the bulk material's, and lack a thin layer's confinement, though a monolayer's are those of the lone sheet. A crystal's have r²SCAN's shift from spin–orbit coupling, which nothing else has, and a glass's lie in the tails of its bands. Against 10 measured activation energies of H₂'s reaction with dangling bonds and of the H's loss, with zero-point terms, HSE06 was 0.35 eV off on average (16% of their size). That missed our marks, but beat predicting no change between like cases. The others' mean misses were: HISS 0.36 eV (17%), r²SCAN 0.39 eV (18%). At the Si and Ge of a channel, its barriers counted from H₂ in the gas were on average 0.33 eV too low (21%), and its energies to free an H atom 0.48 eV too high (18%). Some of the measured barriers count from H₂ dissolved in the oxide, which could move that first error by 0.1 eV (6%) either way. Those are all in Si, SiGe, SiC or SiO₂, and no other material's, passivant's or step's energy was checked. r²SCAN's anharmonic X–H stretches were on average 2.6% from 12 measured ones, some of them on free surfaces. That failed our check, as it did no better between like cases than predicting no change. Against 10 measured levels of dangling bonds at Si and SiC under SiO₂, HSE06 was 0.58 eV off on average (28% of the gap). That failed our check, as it did no better between like cases than predicting no change. On Si its +1/0 levels were on average 0.31 eV too low (28%), and its 0/−1 levels 0.13 eV too high (12%). On SiC those of a C adatom over a second-layer C, which may not be the measured centre, were 2.01 eV too high (62%). Against 46 measured levels of main-group defects in bulk crystals, placed in the middle of such stacks' channels, HSE06 gave a value for 43, and was 0.13 eV off on average (7% of the gap). That missed our marks, but beat predicting no change between like cases. Against 24 measured levels of transition metals placed likewise, HSE06 was 0.18 eV off on average (13% of the gap). That passed our check. Against 9 measured levels in insulators, which are less surely assigned, HSE06 gave a value for 7, and was 0.54 eV off on average (8% of the insulator's calculated gap), mostly too low. That missed our marks, but beat predicting no change between like cases. Against 36 measured valence offsets at insulators, HSE06 was 0.73 eV off on average (36% of their size), mostly too low. That missed our marks, but beat predicting no change between like cases. HSE06's isotropic hyperfine couplings were a median of 22% from 9 measured ones. That missed our marks, but beat predicting no change between like cases. For SiO₂ on Si(001) (model 2), the HSE06 barrier for holes from Si into amorphous SiO₂, as a mean over its interfaces, is 0.73 eV (16%) under the median of 4 laboratories' measurements. For SiO₂ on Si(001) (model 2), the HSE06 barrier for electrons from the valence edge of Si into amorphous SiO₂, as a mean over its interfaces, is 0.51 eV (12%) under the median of 2 laboratories' measurements. "], "members": [{"member": "at a depth of -0.8 Å (O238, which was bonded to two Si)", "HSE06": 8.73, "HISS": 8.96, "r²SCAN": 9.24}, {"member": "at a depth of 0.2 Å (O183, which was bonded to two Si)", "HSE06": 10.23, "HISS": 10.6, "r²SCAN": 10.62}, {"member": "at a depth of 1.4 Å (O191, which was bonded to two Si)", "HSE06": 10.03, "HISS": 10.35, "r²SCAN": 10.49}, {"member": "at a depth of 5.2 Å (O216, which was bonded to two Si)", "HSE06": 11.27, "HISS": 11.67, "r²SCAN": 11.67}], "agreement": {"margin": 0.05, "all methods": {"on_each_member's_sign": {"agree": 4, "disagree": 0}, "on_each_pair's_order": {"agree": 6, "disagree": 0}}, "HISS against HSE06": {"on_each_member's_sign": {"agree": 4, "disagree": 0}, "on_each_pair's_order": {"agree": 6, "disagree": 0}, "mean_difference": 0.33, "mean_absolute_difference_as_percent_of_the_mean_size": 3.3, "mean_absolute_difference_in_changes_between_members_as_percent_of_their_mean_size": 7.2}, "r²SCAN against HSE06": {"on_each_member's_sign": {"agree": 4, "disagree": 0}, "on_each_pair's_order": {"agree": 6, "disagree": 0}, "mean_difference": 0.44, "mean_absolute_difference_as_percent_of_the_mean_size": 4.4, "mean_absolute_difference_in_changes_between_members_as_percent_of_their_mean_size": 5.4}}}, {"quantity": "the energy that passivation takes up, in eV, with atoms exchanged with their elements and the Fermi level at mid-gap in Si", "methods_and_checks": ["Plane-wave PAW DFT, with waves that fade out about a cutoff of 510 eV and end at 561, the one k-point (¼, ¼, ¼) and 0.01 eV of Gaussian smearing. The meta-GGA r²SCAN and the screened hybrid HSE06 each relaxed all the atoms, at a fixed lattice. The learned potential PET-MAD proposed the forms. Each defect is in its lowest held charge, and a group such as OH is whole unless a note says otherwise. A layer's band edges are calculated apart, in the same functional on a k-mesh, and lined up by the potential at its inner atoms. They are the bulk material's, and lack a thin layer's confinement, though a monolayer's are those of the lone sheet. A crystal's have r²SCAN's shift from spin–orbit coupling, which nothing else has, and a glass's lie in the tails of its bands. Against 10 measured activation energies of H₂'s reaction with dangling bonds and of the H's loss, with zero-point terms, HSE06 was 0.35 eV off on average (16% of their size). That missed our marks, but beat predicting no change between like cases. The others' mean misses were: HISS 0.36 eV (17%), r²SCAN 0.39 eV (18%). At the Si and Ge of a channel, its barriers counted from H₂ in the gas were on average 0.33 eV too low (21%), and its energies to free an H atom 0.48 eV too high (18%). Some of the measured barriers count from H₂ dissolved in the oxide, which could move that first error by 0.1 eV (6%) either way. Those are all in Si, SiGe, SiC or SiO₂, and no other material's, passivant's or step's energy was checked. r²SCAN's anharmonic X–H stretches were on average 2.6% from 12 measured ones, some of them on free surfaces. That failed our check, as it did no better between like cases than predicting no change. Against 10 measured levels of dangling bonds at Si and SiC under SiO₂, HSE06 was 0.58 eV off on average (28% of the gap). That failed our check, as it did no better between like cases than predicting no change. On Si its +1/0 levels were on average 0.31 eV too low (28%), and its 0/−1 levels 0.13 eV too high (12%). On SiC those of a C adatom over a second-layer C, which may not be the measured centre, were 2.01 eV too high (62%). Against 46 measured levels of main-group defects in bulk crystals, placed in the middle of such stacks' channels, HSE06 gave a value for 43, and was 0.13 eV off on average (7% of the gap). That missed our marks, but beat predicting no change between like cases. Against 24 measured levels of transition metals placed likewise, HSE06 was 0.18 eV off on average (13% of the gap). That passed our check. Against 9 measured levels in insulators, which are less surely assigned, HSE06 gave a value for 7, and was 0.54 eV off on average (8% of the insulator's calculated gap), mostly too low. That missed our marks, but beat predicting no change between like cases. Against 36 measured valence offsets at insulators, HSE06 was 0.73 eV off on average (36% of their size), mostly too low. That missed our marks, but beat predicting no change between like cases. HSE06's isotropic hyperfine couplings were a median of 22% from 9 measured ones. That missed our marks, but beat predicting no change between like cases. For SiO₂ on Si(001) (model 2), the HSE06 barrier for holes from Si into amorphous SiO₂, as a mean over its interfaces, is 0.73 eV (16%) under the median of 4 laboratories' measurements. For SiO₂ on Si(001) (model 2), the HSE06 barrier for electrons from the valence edge of Si into amorphous SiO₂, as a mean over its interfaces, is 0.51 eV (12%) under the median of 2 laboratories' measurements. "], "members": [{"member": "at a depth of -0.8 Å (O238, which was bonded to two Si)", "HSE06": -7.17, "HISS": -7.66, "r²SCAN": -7.53}, {"member": "at a depth of 0.2 Å (O183, which was bonded to two Si)", "HSE06": -8.67, "HISS": -9.31, "r²SCAN": -8.91}, {"member": "at a depth of 1.4 Å (O191, which was bonded to two Si)", "HSE06": -8.47, "HISS": -9.05, "r²SCAN": -8.78}, {"member": "at a depth of 5.2 Å (O216, which was bonded to two Si)", "HSE06": -9.71, "HISS": -10.37, "r²SCAN": -9.96}], "agreement": {"margin": 0.05, "all methods": {"on_each_member's_sign": {"agree": 4, "disagree": 0}, "on_each_pair's_order": {"agree": 6, "disagree": 0}}, "HISS against HSE06": {"on_each_member's_sign": {"agree": 4, "disagree": 0}, "on_each_pair's_order": {"agree": 6, "disagree": 0}, "mean_difference": -0.592, "mean_absolute_difference_as_percent_of_the_mean_size": 7.0, "mean_absolute_difference_in_changes_between_members_as_percent_of_their_mean_size": 7.3}, "r²SCAN against HSE06": {"on_each_member's_sign": {"agree": 4, "disagree": 0}, "on_each_pair's_order": {"agree": 6, "disagree": 0}, "mean_difference": -0.29, "mean_absolute_difference_as_percent_of_the_mean_size": 3.4, "mean_absolute_difference_in_changes_between_members_as_percent_of_their_mean_size": 5.4}}}]}